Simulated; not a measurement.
{"formula": "ZrAgIn", "space_group": "P-6m2", "property": "band gap", "method": {"name": "HSE06, without phonons or spin–orbit coupling", "program": "dft", "known_error": "In our tests HSE06 closed several narrow gaps, of up to 0.3 eV, and an optical one of 0.75 eV. A zero can also be false where the real crystal has a lower symmetry."}, "values": {"band_gap_eV": 0.0, "band_gap_with_spin_orbit_eV": null}, "structure": {"cell": {"a": 4.738, "c": 3.171}, "sites": [["Zr", "1a", 0, 0, 0], ["Ag", "1d", "1/3", "2/3", 0.5], ["In", "1f", "2/3", "1/3", 0.5]], "relaxed_in": "r²SCAN", "starting_structure": "a calculated one from the Alexandria database"}, "ground_state": {"method": "r²SCAN", "program": "dft", "energy_above_hull_meV_per_atom": 47, "band_gap_eV": 0.0, "magnetic_order": "none"}, "notes_on_the_results": {"notes": ["HSE06 with spin–orbit coupling wasn't run, since so plain a metal would have no gap with it either.", "The remaining notes are on the crystal's structure and ground state.", "Another structure of this formula, one from Alexandria in space group Cmcm, lies 8 meV per atom below the crystal."]}, "run_times": {"this_property": ["HSE06 single point with band energies (3 atoms, 324 k-points, bands at 7 k-points): 32 s on 16 vCPUs (Intel Xeon)."]}}